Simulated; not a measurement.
{"formula": "Sc2NiAgC", "space_group": "P4/mmm", "property": "magnetic ground state among collinear orders", "method": {"name": "r²SCAN", "program": "dft", "known_error": "On metals of V to Ni other than oxides and halides in our tests, it told rightly whether a magnet has a net moment or is an antiferromagnet in 82 of 96, made strong magnets' net moments 14% too large on average, and gave moments to 13 of 22 that have no magnetic order. Its competing phases and elements may have used any of our builds. Put on one zero, their energies agreed within 0.13 meV per atom in nine of ten, but about one magnetic run in fifty ended in another state."}, "notes": ["The moments are spins alone, and a site's is that within a sphere whose radius is about 0.4 of its atom's shortest bond.", "Plain r²SCAN's moments in the antiferromagnetic metals that we tested were about right where the measured ones are large, but 1 to 2 μB too high where those are about 2 μB or less. Plain r²SCAN also gives moments, small or large, to many metals that have no magnetic order."], "caution": "Some of these results are doubtful; see the notes after them.", "values": {"magnetic_order": "antiferromagnetic", "kind_of_order_is_decided_in_this_method": false, "net_moment_μB_per_formula_unit": 0.0, "site_moments_μB": {"Ni": [0.26, -0.26], "C": [0.06, -0.06]}, "list_of_orders": [{"order": "the ground state's order (spins opposed in half of the Ni–Ni pairs at 4.58 Å)", "energy_meV_per_magnetic_atom": -2.7}, {"order": "no moments", "energy_meV_per_magnetic_atom": 0}]}, "structure": {"cell": {"a": 4.582, "c": 3.68}, "sites": [["Sc", "2e", 0, 0.5, 0.5], ["Ni", "1a", 0, 0, 0], ["Ag", "1c", 0.5, 0.5, 0], ["C", "1b", 0, 0, 0.5]], "relaxed_in": "r²SCAN", "starting_structure": "a calculated one from the Alexandria database"}, "ground_state": {"method": "r²SCAN", "program": "dft", "energy_above_hull_meV_per_atom": 62}, "notes_on_the_results": {"notes": ["By their coarse meshes of k-points, the list's energies can be several meV off.", "The magnetic order is undecided, since the lowest states are too close to rank with confidence. The values are for one of them. Spins are parallel out to 3.68 Å, and opposed in half of the Ni–Ni pairs at 4.58 Å and in half at 5.88 Å. The spins form alternating (100) layers, 4.6 Å apart. Only some starts reach its moments, and DFT often gives such a metal moments that the real one lacks, so this one's may not be real.", "This is the lowest state found from eight collinear starts. The list's distances and energies, per Ni, are from rougher runs with fewer k-points, on the structure relaxed from parallel spins. With the two compared states relaxed and with the full k-points, this state lies 1.9 meV per Ni below the state without moments."]}}